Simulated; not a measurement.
{"series": "The step along [1-11] between (110) terraces, on the (6 5 -1) faces of B2 crystals", "what_changes": "the crystal", "about": "These values are gathered from the members' own records, and the series may have further members that aren't given here. A pair of members is compared in the methods that have both. The methods disagree on it if two put it in opposite orders, each by more than any stated margin, and it's otherwise too close to tell if one is within that margin. Signs are counted likewise. A percentage is null where the mean size is within the margin. Agreement between methods doesn't show that they're right.", "quantities": [{"quantity": "the step's energy, in meV/Å", "methods_and_checks": ["Single points in VASP on PBEsol's structures, each stretched to the method's own bulk lattice, at 0 K and with no reconstruction. The slabs are about 18 Å thick, with 0.3 eV of smearing. The method missed our check against 13 measured step energies: r²SCAN+rVV10 was within 20% on Cu, Ag, Pt and Pb, but far off on TiN(111) and Nb(110). Its dipoles were 28% and 76% under two measured ones."], "members": [{"member": "NiAl", "r²SCAN+rVV10": 150.9, "PBEsol": 138.8, "RPBE": 114.9, "LDA": 142.6}, {"member": "RuAl", "note": "In r²SCAN+rVV10, spin lowers the thinner slab by 32 meV for each period of step, so that method's values, which are without spin, aren't of its lowest state. The other methods weren't tried with spin.", "r²SCAN+rVV10": 168.6, "PBEsol": 158.8, "RPBE": 138.7, "LDA": 161.9}], "agreement": {"margin": 3.0, "all methods": {"on_each_member's_sign": {"agree": 2, "disagree": 0}, "on_each_pair's_order": {"agree": 1, "disagree": 0}}, "PBEsol against r²SCAN+rVV10": {"on_each_member's_sign": {"agree": 2, "disagree": 0}, "on_each_pair's_order": {"agree": 1, "disagree": 0}, "mean_difference": -10.9, "mean_absolute_difference_as_percent_of_the_mean_size": 6.9, "mean_absolute_difference_in_changes_between_members_as_percent_of_their_mean_size": 13.0}, "RPBE against r²SCAN+rVV10": {"on_each_member's_sign": {"agree": 2, "disagree": 0}, "on_each_pair's_order": {"agree": 1, "disagree": 0}, "mean_difference": -33.0, "mean_absolute_difference_as_percent_of_the_mean_size": 20.6, "mean_absolute_difference_in_changes_between_members_as_percent_of_their_mean_size": 34.5}, "LDA against r²SCAN+rVV10": {"on_each_member's_sign": {"agree": 2, "disagree": 0}, "on_each_pair's_order": {"agree": 1, "disagree": 0}, "mean_difference": -7.5, "mean_absolute_difference_as_percent_of_the_mean_size": 4.7, "mean_absolute_difference_in_changes_between_members_as_percent_of_their_mean_size": 9.0}}}, {"quantity": "the step's dipole, in debye for each period", "methods_and_checks": ["Single points in VASP on PBEsol's structures, each stretched to the method's own bulk lattice, at 0 K and with no reconstruction. The slabs are about 18 Å thick, with 0.3 eV of smearing. The method missed our check against 13 measured step energies: r²SCAN+rVV10 was within 20% on Cu, Ag, Pt and Pb, but far off on TiN(111) and Nb(110). Its dipoles were 28% and 76% under two measured ones."], "members": [{"member": "NiAl", "PBEsol": 0.195, "RPBE": 0.179, "LDA": 0.188}, {"member": "RuAl", "note": "In r²SCAN+rVV10, spin lowers the thinner slab by 32 meV for each period of step, so that method's values, which are without spin, aren't of its lowest state. The other methods weren't tried with spin.", "r²SCAN+rVV10": 0.088, "PBEsol": 0.084, "RPBE": 0.076, "LDA": 0.081}], "agreement": {"margin": 0.02, "all methods": {"on_each_member's_sign": {"agree": 2, "disagree": 0}, "on_each_pair's_order": {"agree": 1, "disagree": 0}}, "RPBE against PBEsol": {"on_each_member's_sign": {"agree": 2, "disagree": 0}, "on_each_pair's_order": {"agree": 1, "disagree": 0}, "mean_difference": -0.012, "mean_absolute_difference_as_percent_of_the_mean_size": 8.6, "mean_absolute_difference_in_changes_between_members_as_percent_of_their_mean_size": 7.2}, "LDA against PBEsol": {"on_each_member's_sign": {"agree": 2, "disagree": 0}, "on_each_pair's_order": {"agree": 1, "disagree": 0}, "mean_difference": -0.005, "mean_absolute_difference_as_percent_of_the_mean_size": 3.6, "mean_absolute_difference_in_changes_between_members_as_percent_of_their_mean_size": 3.6}}}]}